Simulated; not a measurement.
{"formula": "Sr3CoRhO6", "space_group": "C2/c", "property": "lattice thermal conductivity", "of": {"temperature_K": 600}, "method": {"name": "the phonons' Boltzmann equation with three-phonon, four-phonon and isotope scattering but none by spins, and wave-like tunnelling between branches, on forces from r²SCAN+U", "program": "The DFT code, phono3py 4.13 and FourPhonon 1.3, with our own scripts for the force constants", "known_error": "In our tests near 300 K, some in PBEsol, crystals that were too anharmonic for this method or had imaginary modes came out at 0.3 to 4 times the measured value."}, "notes": ["Co and Rh are ordered here on sites with like surroundings, over which a real sample may mix them at random. The conductivity is the ordered model's. Scattering by disorder is left out, so the disordered alloy's may be several times lower, above all where it mixes unlike masses.", "The forces are those of the ferromagnetic state that was calculated, at 0 K. Heat that the spins carry is left out, and so is their scattering of phonons. That scattering would lower the lattice's part, above all where the spins are disordered. In our test at 300 K, MnF₂, MnO and MnTe, and NiO and Fe₂O₃ with a U, came out at 0.7 to 1.4 times their measured conductivities, but Cr₂O₃ at 3.4 times.", "An element's sites are numbered in the order in which the structure lists them.", "Wavevectors q are in the reciprocal axes of the conventional cell.", "The remaining notes are on the crystal's structure and ground state.", "r²SCAN+U can choose the wrong magnetic order, or give one to a crystal that really has none.", "With a U, an order of the d orbitals can distort a crystal far more than it really does."], "caution": "Some of these results are doubtful; see the notes after them.", "structure": {"cell": {"a": 9.311, "b": 9.628, "c": 6.588, "beta": 93.9}, "sites": [["Sr", "4e", 0, 0.1147, 0.25], ["Sr", "8f", 0.1829, 0.4318, 0.3819], ["Co", "4e", 0, 0.7439, 0.25], ["Rh", "4c", 0.25, 0.25, 0], ["O", "8f", 0.0572, 0.3463, 0.0296], ["O", "8f", 0.1275, 0.0885, 0.908], ["O", "8f", 0.2295, 0.3169, 0.714]], "relaxed_in": "r²SCAN+U (U = 2.3 eV on Co)", "starting_structure": "a guess, made by putting other elements into another crystal's structure, and relaxing or resizing it with learned potentials"}, "values": {"conductivity_W_per_m_K": null}, "ground_state": {"method": "r²SCAN+U", "program": "dft", "energy_above_hull_meV_per_atom": 0, "magnetic_order": "ferromagnetic", "kind_of_order_is_decided_in_this_method": false}, "notes_on_the_results": {"notes": ["Those differ slightly, which adds to the error of any difference between the runs, and can by itself fail a check.", "The conductivity isn't settled, since at 600 K the calculated widths of its phonons are on average 10.2% of their frequencies, and we trust this perturbation theory only up to 8%. The fitted force constants give no imaginary phonon.", "The solution itself came to 1.25 W/(m K), as a mean over directions. That and the figures below may be far off, and count as no values. In our tests, crystals that were too anharmonic mostly came out at 0.4 to 0.9 times their measured conductivities, but CuI at 4 times. The force constants were fitted to the forces in 70 randomly displaced supercells, with Born charges found by perturbation theory with PBEsol+U, on the crystal as relaxed in that, with a U of 3.32 eV on Co and 3.5 eV on Rh.", "By direction, the solution came to 1.26 W/(m K) along a, 1.06 along b and 1.39 along c, and its principal values are 1.06, 1.14 and 1.55. The lowest lies along b.", "The heat capacity is 2.94 MJ/(m³ K). In displacements as large as classical thermal motion's, the cubic forces are 22% of the harmonic ones. The strongest bonds set that figure, which says little of a loosely held atom. Over all the modes, most of which carry little heat, the phonons' widths are on average 10.2% of their frequencies. Four-phonon collisions make 27% of the scattering of those that carry the heat.", "Half of the heat is carried by phonons below 65 cm⁻¹, and nine tenths below 258, in a spectrum that reaches 632. Half is carried by free paths of over 4.0 nm, in modes that hold 0.69% of the heat capacity. Half is carried by phonons that are faster than 2.9 km/s, and half by those that live longer than 1.3 ps. These medians follow whichever modes still carry the heat, so more scattering can raise them.", "By frequency, in steps of 100 cm⁻¹ from zero, the shares of the heat are 70, 17, 4, 3, 1 and 5%, with 1% above 600. By branch, counted from the lowest at each wavevector, the first 6 carry 15, 36, 15, 4, 1 and 1%, and the other 60 together 28%.", "These are the 8 modes with the largest shares of the heat on this mesh of 250 wavevectors, each with its number of equivalent wavevectors, its frequency, speed and lifetime, and their joint share: branch 2 at q = (1/5, 1/5, 0), ×4, 34 cm⁻¹, 3.5 km/s, 6.4 ps, 3.9%; branch 2 at q = (1/5, 0, 0), ×2, 24 cm⁻¹, 3.4 km/s, 12 ps, 3.9%; branch 2 at q = (0, 0, 1/5), ×2, 34 cm⁻¹, 3.3 km/s, 8.7 ps, 3.9%; branch 3 at q = (0, 0, 1/5), ×2, 58 cm⁻¹, 5.4 km/s, 3.2 ps, 3.9%; branch 2 at q = (0, 1/5, 0), ×2, 23 cm⁻¹, 3.3 km/s, 9.8 ps, 2.8%; branch 1 at q = (0, 0, 1/5), ×2, 30 cm⁻¹, 3.0 km/s, 7.0 ps, 2.7%; branch 2 at q = (0, 1/5, 1/5), ×4, 41 cm⁻¹, 3.3 km/s, 3.6 ps, 2.5%; branch 1 at q = (1/5, 1/5, 0), ×4, 31 cm⁻¹, 3.1 km/s, 4.3 ps, 2.0%. The modes nearest Γ also stand for the longer waves that the mesh misses, so their shares, and those of the lowest frequencies, depend on the mesh. The four-phonon rates are sampled at random, so the lifetime and share of a mode that is scattered mostly that way can be far off.", "It would be 27% higher without four-phonon scattering, the same with one isotope of each element, and the same by relaxation times. Tunnelling between modes gives 48% of it, or 0.61 W/(m K), which is left out of the shares of the heat above. Our own correction for the longest sound waves, which phono3py's mesh samples poorly, gives 9% of the conductivity. In grains of 100 nm, whose walls scatter every phonon, it is 1.19 W/(m K), or 95% as much. That includes 0.61 W/(m K) of tunnelling, which was calculated again with the walls' scattering added to the modes' widths. Of the heat in those grains, tunnelling aside, half is carried below 68 cm⁻¹ and nine tenths below 312, and the lowest three branches carry 62%. With tunnelling, the conductivity within such a grain is 1.21 W/(m K) along a, 1.02 along b and 1.31 along c. Tunnelling isn't calculated again for the mean values without four-phonon scattering and with one isotope of each element, but is held at 0.61 W/(m K).", "By the fitted force constants, the lowest optical mode at Γ is 67 cm⁻¹, with 64% of its kinetic energy on Co, 24% on Sr (16% on Sr2) and 12% on O; and the lowest mode of the waves that double the cell, at the zone-boundary point q = (1, 0, 0), is 46 cm⁻¹, with 39% of its kinetic energy on O (22% on O2 and 13% on O3), 34% on Sr (25% on Sr2) and 27% on Co. A mode can be low because its atoms are heavy, so these shares needn't show which atom is held most loosely.", "At 600 K its phonons are strongly damped. Heat then also shifts their frequencies, which is left out, and can change the value by a third or more.", "A separate calculation of its harmonic spectrum, by frozen waves, found no imaginary mode at its own wavevectors.", "The remaining notes are on the crystal's structure and ground state.", "The crystal's relaxation began in space group R-3c with 22 atoms in the primitive cell, and didn't keep that symmetry.", "The magnetic order is undecided, since the lowest states are too close to rank with confidence.", "The crystal has moments on Rh, which has no U, and in our tests on such compounds the gap in r²SCAN+U was typically a third of HSE06's.", "The ground state leaves out spin–orbit coupling, which is strong on Rh, and can change or remove the moments, and with them the order and any gap."]}, "run_times": {"this_property": ["Drawing of randomly displaced supercells: 3 s on 4 vCPUs (AMD EPYC).", "r²SCAN+U single point, 74 runs (spin-polarised): from 2.3 min (66 atoms, 3×3×3 k-mesh) to 13 min (110 atoms, 18 k-points) on 16 vCPUs, summing to 6.6 h.", "PBEsol+U single point, 6 runs (22 atoms, spin-polarised): from 11 s (16 k-points, light settings) to 26 s (32 k-points) on 4 vCPUs (AMD EPYC), summing to 1.7 min.", "PBEsol+U single point (22 atoms, 128 k-points, spin-polarised): 24 s on 16 vCPUs (AMD EPYC).", "PBEsol+U search for the lowest filling of the orbitals, 2 runs (22 atoms, 12 k-points, spin-polarised, light settings): 13 s to 2.5 min each on 4 vCPUs (AMD EPYC).", "PBEsol+U relaxation, 2 runs (22 atoms, spin-polarised): 24 s (128 k-points, 2 steps) and 30 s (75 k-points, 8 steps) on 16 vCPUs (AMD EPYC).", "PBEsol+U single point (22 atoms, 16 k-points, spin-polarised, light settings): 23 s on 4 vCPUs (AMD EPYC).", "PBEsol+U single point with band energies, 3 runs (22 atoms, 128 k-points, spin-polarised): from 20 s (bands at 25 k-points) to 32 s (bands at 144 k-points) on 16 vCPUs (AMD EPYC), summing to 79 s.", "PBEsol+U DFPT permittivity and Born charges with their ground state (22 atoms, 128 k-points, 128-point k-mesh for the field's response in a reduced basis, spin-polarised): 7.6 min on 16 vCPUs (AMD EPYC).", "phono3py and FourPhonon, phonon Boltzmann transport with three-phonon scattering and randomly sampled four-phonon processes, after a fit of force constants to given forces (22 atoms, 250 three-phonon q-points): 5.8 min on 16 vCPUs (AMD EPYC).", "Together these used 109 vCPU-hours."]}}